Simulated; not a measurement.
{"formula": "UO2(OH)2", "space_group": "Cmce", "property": "phonon spectrum", "method": {"name": "harmonic phonons by finite displacements in r²SCAN+rVV10", "program": "The DFT code for the forces and phonopy 4.13 for the interpolation, with our own scripts for the force constants and sums", "known_error": "In our tests of r²SCAN on insulators without moments, the highest optical frequency at Γ, without any longitudinal shift, was typically 1.3% from the measured one (91 crystals) and the entropy at 298 K 1.2% (62), with nine in ten within about 6 and 4%, but one soft polar mode was 30% too low."}, "notes": ["The force constants are from frozen waves at 6 distinct wavevectors, on a superlattice that is at least 8 Å across.", "The LO–TO splitting is from Born charges and ε∞ found by perturbation theory with r²SCAN.", "The optical frequencies at Γ are without the shift of the longitudinal modes.", "The sums over the modes are given whether or not the crystal survives to each temperature, and leave out anharmonicity and thermal expansion.", "An instability between the calculated wavevectors could be missed, as could a weak one to a uniform strain.", "The Debye temperature is that of a Debye spectrum with the same mean frequency, and can lie far from the usual one, which rests on the sound waves.", "The dispersion's lines are in the reciprocal axes of the conventional cell, and run from Γ up to the wave that doubles the primitive cell. A point with * is interpolated, which is least sure for the lowest branches, and can make a real mode imaginary. At ζ = 0 the longitudinal modes have their shift for that direction. On a superlattice under 10 Å across, a low mode with * can be off by half or more, as one was in our test of HfVGe.", "Wavevectors q are in the reciprocal axes of the conventional cell. After ≡ comes the shortest equivalent one.", "The vibrations are calculated without spin–orbit coupling, which can shift them with such heavy atoms.", "The remaining notes are on the crystal's structure and ground state.", "Where empty 5f levels set the gap, that in r²SCAN+rVV10 can be far narrower than a hybrid functional's, and we haven't tested it against measurement.", "With spin–orbit coupling a gap in r²SCAN+rVV10 is usually too narrow, so it needn't be nearer the real one than the gap without."], "caution": "Some of these results are doubtful; see the notes after them.", "values": {"has_imaginary_modes": false, "highest_frequency_cm-1": 3562, "optical_frequencies_at_gamma_cm-1": [54, 97, 131, 162, 171, 184, 207, 227, 238, 249, 265, 267, 269, 271, 274, 306, 329, 352, 386, 436, 469, 491, 497, 793, 798, 826, 846, 851, 853, 858, 859, 863, 906, 958, 973, 3451, 3455, 3460, 3461], "highest_longitudinal_frequency_at_gamma_cm-1": 3562, "frequencies_at_zone_boundary_cm-1": {"q = (1, 0, 0) ≡ (0, 1, 0)": [22, 32, 91, 95, 101, 131, 151, 151, 192, 206, 223, 238, 253, 263, 268, 273, 281, 282, 307, 330, 342, 374, 425, 469, 491, 497, 782, 785, 822, 842, 844, 848, 857, 898, 932, 957, 959, 970, 3449, 3460, 3461, 3560], "q = (0, 0, 1/2)": [33, 33, 67, 67, 89, 89, 166, 166, 195, 195, 248, 248, 250, 250, 276, 276, 282, 282, 353, 353, 373, 373, 450, 450, 494, 494, 804, 804, 835, 835, 852, 852, 854, 854, 907, 907, 966, 966, 3454, 3454, 3459, 3459], "q = (1, 0, 1/2) ≡ (0, 1, 1/2)": [73, 73, 91, 91, 94, 94, 157, 157, 182, 182, 245, 245, 256, 256, 279, 279, 288, 288, 332, 332, 359, 359, 442, 442, 494, 494, 783, 783, 835, 835, 852, 852, 860, 860, 949, 949, 965, 965, 3451, 3451, 3495, 3495], "q = (1/2, 1/2, 1/2)": [77, 77, 85, 85, 140, 140, 151, 151, 194, 194, 200, 200, 230, 230, 248, 248, 316, 316, 346, 346, 352, 352, 469, 469, 485, 485, 793, 793, 794, 794, 830, 830, 875, 875, 948, 948, 973, 973, 3455, 3455, 3463, 3463], "q = (1/2, 1/2, 0)": [79, 79, 102, 102, 130, 130, 147, 147, 161, 161, 220, 220, 241, 241, 251, 251, 324, 324, 342, 342, 368, 368, 422, 422, 510, 510, 791, 791, 795, 795, 831, 831, 877, 877, 949, 949, 970, 970, 3454, 3454, 3464, 3464]}, "dispersion_cm-1": {"(ζ, 0, 0)": {"ζ = 0": [0, 0, 0, 54, 97, 131, 162, 171, 184, 207, 237, 238, 249, 265, 267, 269, 274, 306, 329, 352, 386, 423, 436, 469, 491, 497, 793, 798, 826, 851, 853, 858, 859, 863, 883, 906, 958, 973, 3451, 3455, 3460, 3461], "ζ = 1/2*": [74, 84, 102, 102, 128, 129, 148, 152, 153, 161, 217, 224, 240, 242, 249, 254, 322, 325, 337, 350, 360, 376, 421, 422, 508, 512, 790, 791, 796, 797, 831, 831, 872, 883, 946, 950, 967, 973, 3451, 3462, 3462, 3462], "ζ = 1": [22, 32, 91, 95, 101, 131, 151, 151, 192, 206, 223, 238, 253, 263, 268, 273, 281, 282, 307, 330, 342, 374, 425, 469, 491, 497, 782, 785, 822, 842, 844, 848, 857, 898, 932, 957, 959, 970, 3449, 3460, 3461, 3560]}, "(0, ζ, 0)": {"ζ = 0": [0, 0, 0, 54, 97, 133, 162, 171, 184, 207, 227, 237, 249, 265, 269, 271, 274, 281, 306, 330, 352, 387, 436, 469, 491, 497, 793, 798, 826, 846, 853, 853, 858, 859, 863, 958, 973, 1003, 3451, 3455, 3460, 3562], "ζ = 1/2*": [17, 21, 69, 78, 99, 132, 159, 160, 195, 197, 230, 234, 251, 264, 272, 275, 276, 280, 303, 329, 349, 378, 430, 469, 491, 497, 786, 795, 823, 834, 847, 849, 858, 875, 909, 958, 971, 984, 3450, 3458, 3460, 3561], "ζ = 1": [22, 32, 91, 95, 101, 131, 151, 151, 192, 206, 223, 238, 253, 263, 268, 273, 281, 282, 307, 330, 342, 374, 425, 469, 491, 497, 782, 785, 822, 842, 844, 848, 857, 898, 932, 957, 959, 970, 3449, 3460, 3461, 3560]}, "(0, 0, ζ)": {"ζ = 0": [0, 0, 0, 56, 97, 131, 162, 171, 184, 208, 227, 237, 265, 267, 269, 271, 274, 304, 329, 352, 368, 386, 436, 469, 491, 497, 798, 810, 826, 846, 851, 853, 858, 859, 896, 906, 958, 973, 3454, 3455, 3460, 3461], "ζ = 1/4*": [15, 36, 46, 51, 89, 119, 163, 174, 178, 215, 225, 243, 258, 263, 273, 274, 274, 296, 338, 357, 366, 382, 439, 464, 491, 496, 800, 808, 829, 844, 848, 855, 855, 857, 901, 907, 961, 971, 3454, 3454, 3459, 3460], "ζ = 1/2": [33, 33, 67, 67, 89, 89, 166, 166, 195, 195, 248, 248, 250, 250, 276, 276, 282, 282, 353, 353, 373, 373, 450, 450, 494, 494, 804, 804, 835, 835, 852, 852, 854, 854, 907, 907, 966, 966, 3454, 3454, 3459, 3459]}}, "density_of_states": {"bin_width_cm-1": 200, "percent_of_modes": [23, 29, 9, 6, 23, 0, 0, 0, 0, 0, 0, 0, 0, 0, 0, 0, 0, 10]}, "mean_frequency_cm-1": 735, "mean_frequency_by_element_cm-1": {"U": 146, "O": 422, "H": 1655}, "debye_temperature_of_the_mean_frequency_K": 1410, "widest_gap_cm-1": 2446, "branch_groups": [{"branches": 26, "range_cm-1": [0, 516], "kinetic_energy_percent": {"O": 75, "U": 22}}, {"branches": 12, "range_cm-1": [782, 1003], "kinetic_energy_percent": {"H": 63, "O": 35}}, {"branches": 4, "range_cm-1": [3449, 3562], "kinetic_energy_percent": {"H": 94}}], "zero_point_energy_meV_per_atom": 136.7, "vibrational_free_energy_meV_per_atom": {"50 K": 136, "100 K": 135, "200 K": 127, "298 K": 112, "600 K": 39, "1000 K": -105}, "vibrational_entropy_J_per_K_mol_atoms": {"50 K": 1.5, "100 K": 4.7, "200 K": 11.2, "298 K": 16.7, "600 K": 29.1, "1000 K": 39.8}, "isochoric_heat_capacity_J_per_K_mol_atoms": {"50 K": 2.8, "100 K": 6.8, "200 K": 12.1, "298 K": 15.3, "600 K": 19.9, "1000 K": 21.9}, "isochoric_specific_heat_at_298_K_J_per_g_K": 0.353, "mean_on_site_force_constant_N_per_m": {"U": 730, "O": 311, "H": 253}, "rms_displacement_along_one_axis_at_298_K_Å": {"U": 0.074, "O": 0.104, "H": 0.149}, "rms_displacement_along_one_axis_at_0_K_Å": {"U": 0.028, "O": 0.062, "H": 0.13}, "rms_displacement_by_axis_at_298_K_Å": {"U": {"a": 0.068, "b": 0.08, "c": 0.075}, "O": {"a": 0.104, "b": 0.096, "c": 0.111}, "H": {"a": 0.156, "b": 0.118, "c": 0.169}}}, "measured": ["Measured: heat capacity 113.96 J/(mol K) (α, orthorhombic, 298.15 K, adiabatic calorimetry).", "Measured: standard entropy 128.1 J/(mol K) (α, orthorhombic, 298.15 K, adiabatic calorimetry)."], "structure": {"cell": {"a": 4.211, "b": 10.221, "c": 6.83}, "sites": [["U", "4a", 0, 0, 0], ["O", "8f", 0, 0.0707, 0.3501], ["O", "8f", 0, 0.1618, 0.9004], ["H", "8f", 0, 0.1665, 0.3548]], "relaxed_in": "r²SCAN+rVV10", "starting_structure": "a calculated one from the Materials Project"}, "ground_state": {"method": "r²SCAN+rVV10", "program": "dft", "energy_above_hull_meV_per_atom": 0, "magnetic_order": "none"}, "notes_on_the_results": {"notes": ["The zone's boundary is listed only where a wave doubles the cell. The softest mode there has 81% of its kinetic energy on U and 19% on O, and moves the atoms mostly along c.", "The displacements are rough, since they rest on long waves that slide layers, chains or molecules past one another."]}, "run_times": {"this_property": ["r²SCAN+rVV10 single point (14 atoms, 192 k-points): 15 s on 4 vCPUs (AMD EPYC).", "r²SCAN+rVV10 single point, 63 runs: from 7 s (14 atoms, 192 k-points) to 23 s (28 atoms, 96 k-points) on 16 vCPUs (AMD EPYC), summing to 16 min.", "r²SCAN DFPT permittivity and Born charges with their ground state (14 atoms, 120 k-points, 480-point k-mesh for the field's response in a reduced basis, 672-point k-mesh for the sum of the electric susceptibility): 2.1 min on 16 vCPUs (AMD EPYC).", "phonopy, phonon spectrum and thermal properties from given force constants (14 atoms): 5 s on 4 vCPUs (AMD EPYC).", "phonopy, phonon density of states from given force constants (14 atoms): 3 s on 4 vCPUs (AMD EPYC).", "phonopy, phonon dispersion from given force constants (14 atoms): 2 s on 4 vCPUs (AMD EPYC).", "Together these used 4.8 vCPU-hours."]}}